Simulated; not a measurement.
{"formula": "GaNbO4", "space_group": "C2/m", "property": "barrier to an ion's migration", "of": {"ion": "Ga", "charge": 3, "mechanism": "vacancy", "path": "the easiest"}, "method": {"name": "HSE06 in a supercell, on paths from nudged elastic bands in the learned potential PET-MAD", "program": "The DFT code, with UPET 0.3.1 and ASE 3.30 for the paths", "known_error": "In our tests on 21 barriers of charged defects in insulators, nearly all of them vacancies, HSE06 missed the measured one by 0.16 eV on average and was too low in 17, where r²SCAN missed by 0.13 eV; none of those had a charge of over 2, for which supercells err more."}, "notes": ["The barrier is the least energy, above the lowest form of one isolated vacancy, at which the hops that were found join into an endless path. The energy to make the vacancy, its binding to other defects, and zero-point motion are left out.", "The potential's own values and the size corrections come from structures that the learned potential PET-MAD relaxed and DFT didn't. The potential was trained on r²SCAN, and has no notion of charge.", "Each energy has its own size correction, for the strain between the defect and its periodic copies, which the potential finds in a cell of 288 atoms. By a sum over point charges, the charge's interaction with its copies makes the barrier too high by about 1.3 eV divided by the static permittivity, which wasn't calculated.", "HSE06 samples the supercell's whole zone with one special k-point.", "Fixed settings of the search for hops, unless a run says otherwise: BFGS relaxes the defect's forms to 0.015 eV/Å or for 150 steps, whichever comes first. A band starts with 5 to 9 images between its ends, and has springs of 1 eV/Å² and the improved tangent. FIRE moves it to 0.3 eV/Å or for 25 steps, and then, with its top image climbing and looser limits for the others, to 0.04 eV/Å or for 80 steps. A band that passes a resting place is split there. A top image that hasn't settled is then moved on its own, by BFGS. A hop is given up if its ends relax to other places, if over 0.12 eV/Å is left on its top image, or if an atom jumps over 2.2 Å between images. In a larger cell BFGS relaxes each form and saddle to 0.01 eV/Å or for 110 steps, with a saddle kept from moving along its band. Any band still running 120 minutes into the search is stopped, and so is any relaxation at 180 minutes.", "Fixed settings of DFT's correction of a hop: it takes up to 10 quasi-Newton steps, which start from the potential's force constants and move no atom over 0.2 Å. They end once the next is predicted to change the energy by under 0.02 eV, or 0.06 after the last that is allowed, and that change is added. A saddle whose first forces reach 0.15 eV/Å (rms) is also tested by a step off it, if any step is left. HSE06 takes its own such steps after the semilocal functional's, from that one's geometry and force constants wherever it has settled the cell.", "The remaining notes are on the crystal's structure and ground state.", "In a wide-gap oxide of Ti, V, Nb, Ta, Mo or W, the gap in r²SCAN is typically 0 to 15% below the measured edge of absorption, by our tests."], "caution": "Some of these results are doubtful; see the notes after them.", "structure": {"cell": {"a": 12.491, "b": 3.795, "c": 6.622, "beta": 107.9}, "sites": [["Ga", "4i", 0.1976, 0, 0.316], ["Nb", "4i", 0.1035, 0, 0.7323], ["O", "4i", 0.0543, 0, 0.3649], ["O", "4i", 0.1379, 0, 0.0162], ["O", "4i", 0.259, 0, 0.6454], ["O", "4i", 0.3621, 0, 0.2979]], "relaxed_in": "r²SCAN", "starting_structure": "a measured one from the Crystallography Open Database"}, "values": {"barrier_eV": 1.48, "path_crosses_the_crystal": "along b", "hops_calculated_in_DFT": [{"between": "two Ga sites", "length_Å": 3.79, "direction": "along b", "saddle_above_the_lowest_form_eV": 1.48}], "neighbours_of_the_moving_ion": {"at_the_limiting_saddle": "3 O at 1.74 to 1.80 Å", "nearest_other_atom_there": "O at 2.72 Å", "nearest_O_there_had_they_not_moved": "1.53 to 1.91 Å", "nearest_O_when_it_is_on_its_lattice_site": "6 at 1.89 to 2.10 Å"}, "size_correction_in_the_barrier_eV": -0.05, "by_the_learned_potential_alone": {"barrier_eV": 1.4, "energies_along_the_limiting_hop_without_size_correction_eV": [0.0, 0.86, 1.44, 1.18, 0.71, 0.49, 0.71, 1.16, 1.45, 0.87, 0.0], "limiting_hop_bows_by_Å": 1.1}}, "ground_state": {"method": "r²SCAN", "program": "dft", "energy_above_hull_meV_per_atom": 0, "magnetic_order": "none"}, "notes_on_the_results": {"notes": ["The supercell has 72 atoms and repeats every 9.5 Å, with the crystal's lattice held. The vacancy is made by removing Ga³⁺, against a uniform background charge, so no polaron goes with it. A real vacancy may take a lower charge than that. The lattice is r²SCAN's, and HSE06's own could give another barrier. The potential has no notion of charge, so its own energies may be those of another charge.", "In the potential, and before any correction for the cell's size, the limiting hop has a resting place on the way, 0.96 eV below the saddle.", "For comparison, r²SCAN by the DFT code puts the limiting saddle 1.56 eV above the same form of the vacancy, with the same correction for the cell's size, where HSE06 has 1.48.", "On the vacancy as r²SCAN had relaxed it, HSE06 found forces of 0.35 eV/Å (rms), and took 1 step, which moved atoms by up to 0.05 Å. On the saddle as r²SCAN had relaxed it, HSE06 found forces of 0.35 eV/Å (rms), and took 2 steps, which moved atoms by up to 0.08 Å.", "HSE06's barrier was sought only for the easiest path. In the semilocal functional, the easiest path takes 1.56 eV, and joining hops into one network in all three directions takes 3.76 eV, by a calculation that rests partly on structures which only the potential relaxed.", "In the supercell the potential has 1.45 eV for the saddle that limits its own easiest path, and on the same structures, with no atom moved, a second potential, PET-OMat, has 1.55 eV.", "The search follows a limited number of forms and hops, and can miss a lower path. Of 5 candidate hops, 4 were followed to a saddle.", "The remaining notes are on the crystal's structure and ground state.", "The crystal's relaxation began in space group C2 with 12 atoms in the primitive cell, and ended within 0.03 Å of the higher symmetry of space group C2/m."]}, "run_times": {"this_property": ["HSE06 single point, 7 runs: from 18 s (12 atoms, 30 k-points) to 2.9 min (71 atoms, 1 k-point, charged cell) on 16 vCPUs (AMD EPYC), summing to 12 min.", "r²SCAN single point, 8 runs: from 13 s (12 atoms, 30 k-points) to 37 s (71 atoms, 1 k-point, charged cell) on 4 vCPUs, summing to 3.9 min.", "The learned potential PET-MAD, relaxations and nudged elastic bands for a vacancy's hops (71 atoms, at least 4 paths, minima and saddles relaxed again with 287 atoms): 13 min on 16 vCPUs (AMD EPYC).", "The learned potential PET-MAD, finite-difference Hessian to precondition DFT's steps, 2 runs (71 atoms): 61 to 69 s each on 4 vCPUs (Intel Xeon).", "Together these used 7.2 vCPU-hours."]}}